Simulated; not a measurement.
{"series": "BHOC(CH3)(CHC(CH3)(O))* → BOC(CH3)(CHC(CH3)(O))* + H*, on the clean faces of conductors", "what_changes": "the face", "about": "These values are gathered from the members' own records, and the series may have further members that aren't given here. A pair of members is compared in the methods that have both. The methods disagree on it if two put it in opposite orders, each by more than any stated margin, and it's otherwise too close to tell if one is within that margin. Signs are counted likewise. A percentage is null where the mean size is within the margin. Agreement between methods doesn't show that they're right.", "quantities": [{"quantity": "the reaction's energy, in eV", "methods_and_checks": ["Plane-wave PAW DFT. rev-vdW-DF2 made the structures and vibrations, from starts that learned potentials proposed, and r²SCAN+rVV10, optB88-vdW and RPBE are single points on those structures. optB88-vdW is close kin to rev-vdW-DF2, so their agreement shows little, and RPBE has no dispersion, so it binds large fragments too weakly. A star marks what is adsorbed. Each fragment is alone in its cell on a clean face, where a film that grows is crowded and rough. Energies are electronic, with no zero-point energy unless they say so. Against 9 binding energies of H, O and small molecules on Ru, Rh and Ir, derived from measurements, the mean absolute error was 0.33 eV (29% of the mean size) in rev-vdW-DF2, 0.49 (43%) in r²SCAN+rVV10, 0.33 (29%) in optB88-vdW and 0.29 (25%) in RPBE. In rev-vdW-DF2, all of them were too strong. RPBE's error is mostly that of NH₃ and two alkanes, which it binds too weakly or not at all. In rev-vdW-DF2, 7 differences between them of over 0.2 eV (0.61 on average) were 25% off, and 100% had the right sign. So rev-vdW-DF2 missed our pass mark (0.2 eV and 25%, with differences under 50% off and 85% right in sign). Trends between faces are barely tested. No measured case had a halogen, a precursor or a large ligand, or was on Mo or a compound."], "members": [{"member": "Co(0001)", "rev-vdW-DF2": 0.05, "r²SCAN+rVV10": 0.02, "optB88-vdW": 0.06, "RPBE": 0.05}, {"member": "Cu(111)", "rev-vdW-DF2": 0.01, "r²SCAN+rVV10": -0.01, "optB88-vdW": 0.04, "RPBE": -0.29}, {"member": "Ir(100)", "rev-vdW-DF2": -1.0, "r²SCAN+rVV10": -1.13, "optB88-vdW": -0.82, "RPBE": -1.06}, {"member": "Ir(111)", "rev-vdW-DF2": -0.67, "r²SCAN+rVV10": -0.81, "optB88-vdW": -0.52, "RPBE": -0.69}, {"member": "Ir(211)", "rev-vdW-DF2": -1.02, "r²SCAN+rVV10": -1.22, "optB88-vdW": -0.81, "RPBE": -1.03}, {"member": "Mo(110)", "rev-vdW-DF2": 0.06, "r²SCAN+rVV10": 0.03, "optB88-vdW": 0.07, "RPBE": 0.08}, {"member": "Mo(111)", "rev-vdW-DF2": -0.06, "r²SCAN+rVV10": -0.09, "optB88-vdW": -0.08, "RPBE": -0.13}, {"member": "Mo(321)", "rev-vdW-DF2": -0.21, "r²SCAN+rVV10": -0.24, "optB88-vdW": -0.24, "RPBE": -0.11}, {"member": "Ni(111)", "rev-vdW-DF2": -0.13, "r²SCAN+rVV10": -0.03, "optB88-vdW": -0.11, "RPBE": -0.11}, {"member": "Pt(111)", "rev-vdW-DF2": -0.62, "r²SCAN+rVV10": -0.79, "optB88-vdW": -0.48, "RPBE": -0.6}, {"member": "Rh(100)", "rev-vdW-DF2": -0.86, "r²SCAN+rVV10": -0.88, "optB88-vdW": -0.87, "RPBE": -0.92}, {"member": "Rh(111)", "rev-vdW-DF2": -0.24, "r²SCAN+rVV10": -0.29, "optB88-vdW": -0.2, "RPBE": -0.19}, {"member": "Rh(211)", "rev-vdW-DF2": -0.85, "r²SCAN+rVV10": -0.96, "optB88-vdW": -0.82, "RPBE": -0.67}, {"member": "Ru(0001)", "rev-vdW-DF2": 0.05, "r²SCAN+rVV10": 0.05, "optB88-vdW": 0.02, "RPBE": 0.01}, {"member": "Ru(10-11)", "rev-vdW-DF2": -0.77, "r²SCAN+rVV10": -0.82, "optB88-vdW": -0.71, "RPBE": -0.74}, {"member": "Ru(10-15)", "rev-vdW-DF2": -0.43, "r²SCAN+rVV10": -0.5, "optB88-vdW": -0.46, "RPBE": -0.59}], "agreement": {"margin": 0.05, "all methods but RPBE": {"on_each_member's_sign": {"agree": 11, "disagree": 0, "too_close_to_tell": 5}, "on_each_pair's_order": {"agree": 100, "disagree": 2, "too_close_to_tell": 18}}, "all methods": {"on_each_member's_sign": {"agree": 11, "disagree": 0, "too_close_to_tell": 5}, "on_each_pair's_order": {"agree": 93, "disagree": 8, "too_close_to_tell": 19}}, "r²SCAN+rVV10 against rev-vdW-DF2": {"on_each_member's_sign": {"agree": 11, "disagree": 0, "too_close_to_tell": 5}, "on_each_pair's_order": {"agree": 105, "disagree": 1, "too_close_to_tell": 14}, "mean_difference": -0.0612, "mean_absolute_difference_as_percent_of_the_mean_size": 16.8, "mean_absolute_difference_in_changes_between_members_as_percent_of_their_mean_size": 17.4}, "optB88-vdW against rev-vdW-DF2": {"on_each_member's_sign": {"agree": 13, "disagree": 0, "too_close_to_tell": 3}, "on_each_pair's_order": {"agree": 104, "disagree": 1, "too_close_to_tell": 15}, "mean_difference": 0.0475, "mean_absolute_difference_as_percent_of_the_mean_size": 14.2, "mean_absolute_difference_in_changes_between_members_as_percent_of_their_mean_size": 18.5}, "RPBE against rev-vdW-DF2": {"on_each_member's_sign": {"agree": 13, "disagree": 0, "too_close_to_tell": 3}, "on_each_pair's_order": {"agree": 99, "disagree": 5, "too_close_to_tell": 16}, "mean_difference": -0.0188, "mean_absolute_difference_as_percent_of_the_mean_size": 16.2, "mean_absolute_difference_in_changes_between_members_as_percent_of_their_mean_size": 24.2}}}, {"quantity": "the barrier, as the rise from the reactants to the highest of them, the top and the products, in eV", "methods_and_checks": ["Plane-wave PAW DFT. rev-vdW-DF2 made the structures and vibrations, from starts that learned potentials proposed, and r²SCAN+rVV10, optB88-vdW and RPBE are single points on those structures. optB88-vdW is close kin to rev-vdW-DF2, so their agreement shows little, and RPBE has no dispersion, so it binds large fragments too weakly. A star marks what is adsorbed. Each fragment is alone in its cell on a clean face, where a film that grows is crowded and rough. Energies are electronic, with no zero-point energy unless they say so. Against 15 barriers of small molecules on Ru, Rh, Ir and NiAl, derived from measurements (three are those of functionals that match molecular beams, one of them RPBE), the mean absolute error was 0.41 eV (46% of the mean size) in rev-vdW-DF2, 0.50 (55%) in r²SCAN+rVV10, 0.35 (39%) in optB88-vdW and 0.16 (18%) in RPBE. On average rev-vdW-DF2 put the 7 from the gas 0.56 eV (77%) too low, the 5 splittings on the surface 0.29 eV (31%) too low and the 3 recombinations 0.28 eV (22%) too high. In rev-vdW-DF2, 29 differences between them of over 0.2 eV (0.87 on average) were 58% off, and 86% had the right sign. So rev-vdW-DF2 missed our pass mark (0.2 eV and 25%, with differences under 50% off and 85% right in sign). RPBE met it. Trends between faces are barely tested. No measured case had a halogen, a precursor or a large ligand, or was on Mo or a silicide."]}]}